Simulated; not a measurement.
{"formula": "SrBiCuS3", "space_group": "P2_1/m", "property": "phonon spectrum", "method": {"name": "harmonic phonons by finite displacements in r²SCAN", "program": "The DFT code for the forces and phonopy 4.13 for the interpolation, with our own scripts for the force constants and sums", "known_error": "In our tests of r²SCAN on insulators without moments, the highest optical frequency at Γ, without any longitudinal shift, was typically 1.3% from the measured one (91 crystals) and the entropy at 298 K 1.2% (62), with nine in ten within about 6 and 4%, but one soft polar mode was 30% too low."}, "notes": ["The force constants are from frozen waves at 8 distinct wavevectors, on a superlattice that is at least 7 Å across.", "The LO–TO splitting is from Born charges and ε∞ found by perturbation theory with r²SCAN.", "The optical frequencies at Γ are without the shift of the longitudinal modes.", "On a superlattice under 10 Å across the displacements may be off by 5% or more, since it has few of the long waves on which they rest.", "The sums over the modes are given whether or not the crystal survives to each temperature, and leave out anharmonicity and thermal expansion.", "An instability between the calculated wavevectors could be missed, as could a weak one to a uniform strain.", "The Debye temperature is that of a Debye spectrum with the same mean frequency, and can lie far from the usual one, which rests on the sound waves.", "The dispersion's lines are in the reciprocal axes of the conventional cell, and run from Γ up to the wave that doubles the primitive cell. A point with * is interpolated, which is least sure for the lowest branches, and can make a real mode imaginary. At ζ = 0 the longitudinal modes have their shift for that direction. On a superlattice under 10 Å across, a low mode with * can be off by half or more, as one was in our test of HfVGe.", "Wavevectors q are in the reciprocal axes of the conventional cell.", "The vibrations are calculated without spin–orbit coupling, which can shift them with such heavy atoms.", "The remaining notes are on the crystal's structure and ground state.", "The ground state's two gaps alone don't show whether spin–orbit coupling has inverted the bands.", "r²SCAN puts Cu's and Ag's filled d levels too high, so such a compound's gap is typically 0.6 to 1.1 eV too narrow, and can close.", "With spin–orbit coupling a gap in r²SCAN is usually too narrow, unless the bands are inverted, so it needn't be nearer the real one than the gap without."], "caution": "The crystal's structure or ground state is in some doubt; see the notes after the results.", "values": {"has_imaginary_modes": false, "highest_frequency_cm-1": 289, "optical_frequencies_at_gamma_cm-1": [44, 45, 50, 56, 67, 70, 71, 82, 92, 95, 100, 101, 120, 129, 136, 136, 144, 145, 151, 156, 197, 199, 204, 205, 206, 211, 217, 221, 228, 258, 267, 273, 283], "highest_longitudinal_frequency_at_gamma_cm-1": 286, "frequencies_at_zone_boundary_cm-1": {"q = (1/2, 0, 1/2)": [28, 34, 45, 47, 56, 61, 70, 76, 81, 82, 85, 95, 96, 102, 105, 109, 119, 131, 135, 141, 142, 146, 160, 188, 199, 200, 214, 219, 220, 221, 248, 250, 259, 271, 282, 289], "q = (0, 0, 1/2)": [30, 31, 36, 45, 51, 52, 58, 67, 71, 77, 78, 90, 93, 99, 104, 115, 130, 131, 132, 155, 156, 162, 185, 194, 197, 204, 213, 215, 215, 224, 225, 244, 262, 263, 282, 287], "q = (1/2, 0, 0)": [37, 37, 39, 44, 49, 53, 68, 69, 75, 83, 88, 91, 96, 97, 100, 108, 127, 128, 136, 139, 151, 159, 186, 197, 201, 201, 207, 213, 218, 224, 229, 258, 260, 270, 282, 284], "q = (0, 1/2, 1/2)": [47, 47, 60, 60, 74, 74, 78, 78, 84, 84, 89, 89, 98, 98, 106, 106, 143, 143, 151, 151, 168, 168, 197, 197, 206, 206, 216, 216, 230, 230, 237, 237, 260, 260, 266, 266], "q = (0, 1/2, 0)": [47, 47, 61, 61, 70, 70, 80, 80, 85, 85, 88, 88, 95, 95, 111, 111, 146, 146, 155, 155, 162, 162, 190, 190, 212, 212, 215, 215, 230, 230, 237, 237, 258, 258, 268, 268], "q = (1/2, 1/2, 1/2)": [47, 47, 59, 59, 73, 73, 81, 81, 85, 85, 91, 91, 101, 101, 109, 109, 140, 140, 161, 161, 173, 173, 187, 187, 207, 207, 223, 223, 226, 226, 235, 235, 256, 256, 268, 268], "q = (1/2, 1/2, 0)": [47, 47, 61, 61, 71, 71, 81, 81, 87, 87, 90, 90, 101, 101, 111, 111, 140, 140, 143, 143, 170, 170, 194, 194, 207, 207, 221, 221, 226, 226, 239, 239, 258, 258, 267, 267]}, "dispersion_cm-1": {"(ζ, 0, 0)": {"ζ = 0": [0, 0, 0, 44, 45, 50, 56, 67, 70, 71, 83, 92, 95, 101, 103, 120, 130, 136, 136, 145, 151, 156, 184, 199, 203, 204, 205, 211, 217, 221, 228, 251, 266, 267, 282, 283], "ζ = 1/4*": [22, 24, 37, 43, 49, 50, 58, 69, 72, 76, 85, 93, 96, 98, 101, 117, 129, 132, 135, 145, 148, 158, 185, 197, 202, 203, 207, 213, 217, 224, 226, 254, 264, 268, 283, 284], "ζ = 1/2": [37, 37, 39, 44, 49, 53, 68, 69, 75, 83, 88, 91, 96, 97, 100, 108, 127, 128, 136, 139, 151, 159, 186, 197, 201, 201, 207, 213, 218, 224, 229, 258, 260, 270, 282, 284]}, "(0, ζ, 0)": {"ζ = 0": [0, 0, 0, 44, 45, 51, 56, 70, 71, 82, 83, 92, 95, 101, 101, 120, 129, 136, 144, 145, 151, 152, 197, 199, 204, 205, 206, 209, 217, 221, 228, 259, 264, 267, 273, 283], "ζ = 1/4*": [34, 46, 46, 62, 62, 69, 72, 83, 85, 90, 93, 95, 98, 105, 111, 116, 120, 125, 151, 154, 183, 185, 193, 197, 202, 206, 207, 207, 214, 227, 230, 237, 253, 265, 267, 271], "ζ = 1/2": [47, 47, 61, 61, 70, 70, 80, 80, 85, 85, 88, 88, 95, 95, 111, 111, 146, 146, 155, 155, 162, 162, 190, 190, 212, 212, 215, 215, 230, 230, 237, 237, 258, 258, 268, 268]}, "(0, 0, ζ)": {"ζ = 0": [0, 0, 0, 44, 45, 50, 56, 67, 70, 71, 83, 92, 95, 101, 103, 120, 132, 136, 136, 145, 151, 156, 186, 199, 204, 205, 206, 211, 217, 221, 228, 244, 263, 267, 283, 286], "ζ = 1/4*": [18, 20, 41, 41, 46, 51, 54, 67, 68, 74, 80, 93, 94, 100, 104, 119, 129, 133, 134, 152, 153, 156, 187, 195, 200, 204, 212, 213, 217, 221, 228, 245, 261, 267, 279, 289], "ζ = 1/2": [30, 31, 36, 45, 51, 52, 58, 67, 71, 77, 78, 90, 93, 99, 104, 115, 130, 131, 132, 155, 156, 162, 185, 194, 197, 204, 213, 215, 215, 224, 225, 244, 262, 263, 282, 287]}}, "density_of_states": {"bin_width_cm-1": 20, "percent_of_modes": [0, 2, 10, 10, 15, 8, 5, 6, 5, 8, 11, 8, 6, 6, 1]}, "mean_frequency_cm-1": 148, "mean_frequency_by_element_cm-1": {"Sr": 107, "Bi": 76, "Cu": 96, "S": 204}, "debye_temperature_of_the_mean_frequency_K": 285, "widest_gap_cm-1": 0, "zero_point_energy_meV_per_atom": 27.6, "vibrational_free_energy_meV_per_atom": {"50 K": 27, "100 K": 21, "200 K": -1, "298 K": -35, "600 K": -182, "1000 K": -437}, "vibrational_entropy_J_per_K_mol_atoms": {"50 K": 5.4, "100 K": 14.5, "200 K": 28.4, "298 K": 37.6, "600 K": 54.5, "1000 K": 67.2}, "isochoric_heat_capacity_J_per_K_mol_atoms": {"50 K": 9.2, "100 K": 17.1, "200 K": 22.3, "298 K": 23.7, "600 K": 24.6, "1000 K": 24.8}, "isochoric_specific_heat_at_298_K_J_per_g_K": 0.311, "mean_on_site_force_constant_N_per_m": {"Sr": 65, "Bi": 95, "Cu": 42, "S": 83}, "rms_displacement_along_one_axis_at_298_K_Å": {"Sr": 0.106, "Bi": 0.106, "Cu": 0.141, "S": 0.103}, "rms_displacement_along_one_axis_at_0_K_Å": {"Sr": 0.045, "Bi": 0.036, "Cu": 0.057, "S": 0.054}, "rms_displacement_by_axis_at_298_K_Å": {"Sr": {"a": 0.108, "b": 0.091, "c": 0.114}, "Bi": {"a": 0.108, "b": 0.097, "c": 0.114}, "Cu": {"a": 0.144, "b": 0.147, "c": 0.128}, "S": {"a": 0.105, "b": 0.096, "c": 0.105}}}, "structure": {"cell": {"a": 8.471, "b": 3.974, "c": 8.665, "beta": 102.6}, "sites": [["Sr", "2e", 0.178, 0.25, 0.2358], ["Bi", "2e", 0.6661, 0.25, 0.1688], ["Cu", "2e", 0.08, 0.25, 0.5825], ["S", "2e", 0.1057, 0.25, 0.8637], ["S", "2e", 0.5728, 0.25, 0.8331], ["S", "2e", 0.7949, 0.25, 0.4936]], "relaxed_in": "r²SCAN", "starting_structure": "a calculated one from the Alexandria database"}, "ground_state": {"method": "r²SCAN", "program": "dft", "energy_above_hull_meV_per_atom": 15, "magnetic_order": "none"}, "notes_on_the_results": {"notes": ["The zone's boundary is listed only where a wave doubles the cell. The softest mode there has 44% of its kinetic energy on Bi, 34% on Cu and 21% on S. Cu moves furthest.", "The spectrum has no gap wider than 6 cm⁻¹.", "The remaining notes are on the crystal's structure and ground state.", "The crystal lies 15 meV per atom above another structure of this formula, one built by analogy with a form of SrLaCuS₃, in space group Pnma."]}, "run_times": {"this_property": ["r²SCAN single point (12 atoms, 96 k-points): 23 s on 4 vCPUs (AMD EPYC).", "r²SCAN single point, 96 runs: from 8 s (12 atoms, 96 k-points) to 83 s (24 atoms, 48 k-points) on 16 vCPUs, summing to 42 min.", "r²SCAN DFPT permittivity and Born charges with their ground state (12 atoms, 80 k-points, further k-points of its own for the field's response): 58 s on 16 vCPUs (AMD EPYC).", "phonopy, phonon spectrum and thermal properties from given force constants (12 atoms): 5 s on 4 vCPUs (Intel Xeon).", "phonopy, phonon density of states from given force constants (12 atoms): 2 s on 4 vCPUs (Intel Xeon).", "phonopy, phonon dispersion from given force constants (12 atoms): 1 s on 4 vCPUs (Intel Xeon).", "Together these used 11 vCPU-hours."]}}